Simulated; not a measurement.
{"formula": "NaNpTaO6", "space_group": "P-31c", "property": "magnetic ground state among collinear orders", "method": {"name": "r²SCAN", "program": "dft", "known_error": "On compounds of Ce, Yb and the actinides in our tests, it told rightly whether a magnet has a net moment or is an antiferromagnet in 29 of 41, and gave moments to 30 of 43 that have no magnetic order."}, "notes": ["The moments are spins alone, and a site's is that within a sphere whose radius is about 0.4 of its atom's shortest bond.", "The values with spin–orbit coupling rest on a further run, with no atom moved and the spins started along c. All the others leave it out. A small change in an actinide's spin doesn't show that the coupling matters little.", "A partly filled 5f shell has several states in r²SCAN, and a calculation can end in one that is up to 0.1 eV per atom above the lowest, with another gap and another ranking of the magnetic orders.", "The moments on neptunium are the spins alone, without the orbital moment, which opposes the spin and is usually as large or larger. The real moments on neptunium, and their order, may be quite different, or they may vanish.", "r²SCAN puts the filled 5f levels of neptunium too high and the empty ones too low, so the real gap may be much wider than r²SCAN's, as it was by 1.5 to 2 eV in our tests of three dioxides.", "With spin–orbit coupling a gap in r²SCAN is usually too narrow, so it needn't be nearer the real one than the gap without."], "caution": "Some of these results are doubtful; see the notes after them.", "structure": {"cell": {"a": 5.49, "c": 9.861}, "sites": [["Na", "2b", 0, 0, 0], ["Np", "2c", "1/3", "2/3", 0.25], ["Ta", "2d", "2/3", "1/3", 0.25], ["O", "12i", 0.0098, 0.378, 0.6428]], "relaxed_in": "r²SCAN", "starting_structure": "a calculated one from the Alexandria database"}, "values": {"magnetic_order": "ferromagnetic", "kind_of_order_is_decided_in_this_method": false, "net_moment_μB_per_formula_unit": 1.0, "magnetisation_T": 0.091, "site_moments_μB": {"Np": 1.02, "O": -0.04}, "with_spin_orbit": {"sizes_of_spin_moments_μB": {"Np": 0.93}, "net_spin_moment_μB_per_formula_unit": 0.93}, "without_it_on_the_same_k_points": {"sizes_of_spin_moments_μB": {"Np": 1.02}, "net_spin_moment_μB_per_formula_unit": 1.0}, "list_of_orders": [{"order": "spins opposed in 2/3 of the Np–Np pairs at 5.49 Å and 1/3 at 5.86 Å", "energy_meV_per_magnetic_atom": -0.2}, {"order": "spins opposed in 2/3 of the Np–Np pairs at 5.49 Å and half at 5.86 Å", "energy_meV_per_magnetic_atom": -0.2}, {"order": "spins opposed in 2/3 of the Np–Np pairs at 5.49 Å and 2/3 at 5.86 Å", "energy_meV_per_magnetic_atom": -0.2}, {"order": "parallel spins", "energy_meV_per_magnetic_atom": 0}]}, "ground_state": {"method": "r²SCAN", "program": "dft", "energy_above_hull_meV_per_atom": 81}, "notes_on_the_results": {"notes": ["By their coarse meshes of k-points, the list's energies can be several meV off.", "The lowest orders that were compared lie within 1 meV per magnetic atom of each other, so in this method the crystal would order only below about 10 K, if at all, unless other pairs of spins couple more strongly.", "The magnetic order is undecided, since the lowest states are too close to rank with confidence. One of them has opposed spins and no net moment, and the values are for another.", "No state is clearly lower than this one, of those found from seven collinear starts. The list's distances and energies, per Np, are from rougher runs with fewer k-points, on the structure relaxed from parallel spins. With the full k-points, and relaxed only where that promised a gain, the best other state lies 0.2 meV per Np lower. That is so slight that parallel spins are shown by convention. The list leaves out further states, from 0.0 up."]}}